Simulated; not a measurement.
{"material": "amorphous Si₈₅La₁₅ oxide", "family": "silicate, aluminate and oxynitride glasses", "design": {"Al": 0, "Mg": 0, "Sr": 0, "La": 15, "Y": 0, "Sc": 0, "Ta": 0, "Ti": 0, "nitrogen": 0}, "nominal_atomic_percent": {"Si": 29.06, "La": 5.13, "O": 65.81}, "method": "A learned potential (a NEP fitted to r²SCAN) cooled 16 melts of about 398 atoms from 4050 K at 7 K/ps in LAMMPS. Anions were kept from pairing in the melts, and any percentage of N in the name is of the anions. The densities and neighbours are the potential's, at 300 K, over the 16 that stayed amorphous. The mean coordination counts the anions around a cation, which lie within 3.2 Å of La and 2.1 Å of Si. The neighbours are counted in the same way. The rest are means over small cells, which the potential quenched faster. r²SCAN in the DFT code relaxed the atoms without spin, in a cell whose volume the potential had set, and HSE06 was run on the result. A gap lies between a cell's highest filled and lowest empty levels at Γ, so tail and defect states count. The formation energy is from the elements' crystals and O₂ and N₂ molecules, with no correction. The quench is many orders of magnitude faster than any real melt's, and the glass has no hydrogen or pores, so a deposited film may be denser or lighter. This composition may crystallise or unmix when it is really melted.", "check_against_measurements": {"summary": "This method's density was compared with 56 measurements on bulk silicate, aluminate and oxynitride glasses, of which 23 were new after the potential's last refit. It was 4% low on average and 11% low at worst, in the only glass with Ta, and a change between two glasses was off by 3.7% (root mean square). Only one glass had Ti, and every one with nitrogen also had Mg, Sr, Sc, Y or La. The number density is the same quantity over the known mean mass, so it has the same errors. No deposited film was compared, and nor was any gap, formation energy or coordination number.", "properties": {"density": {"bar": "met", "least_change_taken_as_resolved": "8%"}, "number density": {"bar": "met", "least_change_taken_as_resolved": "8%"}}}, "density_g_per_cm3": {"mean": 2.801, "standard_error": 0.01}, "atoms_per_nm3": {"mean": 65.38, "standard_error": 0.284}, "mean_coordination": {"mean": 4.356, "standard_error": 0.007}, "formation_energy_ev_per_atom": {"mean": -3.034, "standard_error": 0.005}, "r2scan_gap_ev": {"mean": 4.64, "standard_error": 0.088}, "hse06_gap_ev": {"mean": 5.878, "standard_error": 0.092}, "each_glass_density_g_per_cm3": [2.852, 2.758, 2.741, 2.839, 2.794, 2.826, 2.847, 2.769, 2.813, 2.771, 2.761, 2.749, 2.793, 2.849, 2.79, 2.857], "neighbours": {"La": {"O": {"number": 6.368, "distance_angstrom": 2.552}}, "Si": {"O": {"number": 4.002, "distance_angstrom": 1.627}}}, "small_cells": {"asked": 6, "relaxed": 6, "with_hse06": 6, "whose_relaxation_ended_early": 0, "with_crystalline_order": 0}, "run_times": ["a learned potential's quench at 7 K/ps in LAMMPS, 4 melts to a run, 4 runs (398 to 400 atoms): 3,167 to 3,330 s each on 4 vCPUs (Intel Xeon).", "a learned potential's quench of 6 small cells in LAMMPS (79 atoms): 201 s on 4 vCPUs (AMD EPYC).", "r²SCAN relaxation, 6 runs (79 atoms): 29 to 82 s each on 16 vCPUs (AMD EPYC, Intel Xeon).", "r²SCAN single point, 6 runs (79 atoms): 8 to 13 s each on 16 vCPUs (AMD EPYC, Intel Xeon).", "HSE06 single point, 6 runs (79 atoms): 14 to 35 s each on 16 vCPUs (AMD EPYC, Intel Xeon)."]}